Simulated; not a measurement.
{"formula": "AgTi2Te4", "space_group": "P2/m", "property": "magnetic ground state among collinear orders", "method": {"name": "r²SCAN+rVV10", "program": "dft", "known_error": "On metals with no moment on V to Ni or in an f shell in our tests, it told rightly whether a magnet has a net moment or is an antiferromagnet in 4 of 7, gave moments to 7 of 18 that have no magnetic order, and made weak magnets' moments several times too large. Its competing phases and elements may have used any of our builds. Put on one zero, their energies agreed within 0.13 meV per atom in nine of ten, but about one magnetic run in fifty ended in another state."}, "notes": ["The moments are spins alone, and a site's is that within a sphere whose radius is about 0.4 of its atom's shortest bond.", "A label such as Ti1 counts that element's sites, in the structure's order.", "The values with spin–orbit coupling rest on a further run, with no atom moved and the spins started along c. All the others leave it out.", "r²SCAN+rVV10 can give a metal moments that are too large, or that the real one lacks, and can choose the wrong order."], "caution": "Some of these results are doubtful; see the notes after them.", "structure": {"cell": {"a": 6.74, "b": 3.917, "c": 6.954, "beta": 90.73}, "sites": [["Ag", "1a", 0, 0, 0], ["Ti", "1c", 0, 0, 0.5], ["Ti", "1h", 0.5, 0.5, 0.5], ["Te", "2m", 0.3382, 0, 0.2612], ["Te", "2n", 0.1752, 0.5, 0.7381]], "relaxed_in": "r²SCAN+rVV10", "starting_structure": "a calculated one from the Alexandria database"}, "values": {"magnetic_order": "antiferromagnetic", "kind_of_order_is_decided_in_this_method": false, "net_moment_μB_per_formula_unit": 0.0, "site_moments_μB": {"Ti1": [0.62, -0.62], "Ti2": [0.48, -0.48], "Te1": [0.05, -0.05], "Te2": [0.05, -0.05]}, "with_spin_orbit": {"sizes_of_spin_moments_μB": {"Ti": {"from": 0.49, "to": 0.63}}}, "without_it_on_the_same_k_points": {"sizes_of_spin_moments_μB": {"Ti": {"from": 0.49, "to": 0.62}}}, "list_of_orders": [{"order": "the ground state's order (spins opposed in none of the Ti1–Ti2 pairs at 3.90 Å, none of the Ti1–Ti1 pairs at 3.92 Å and all at 6.95 Å)", "energy_meV_per_magnetic_atom": -1.6}, {"order": "spins opposed in none of the Ti1–Ti2 pairs at 3.90 Å, none of the Ti1–Ti1 pairs at 3.92 Å and half at 6.95 Å", "energy_meV_per_magnetic_atom": -0.8}, {"order": "parallel spins", "energy_meV_per_magnetic_atom": 0}]}, "ground_state": {"method": "r²SCAN+rVV10", "program": "dft", "energy_above_hull_meV_per_atom": 63}, "notes_on_the_results": {"notes": ["By their coarse meshes of k-points, the list's energies can be several meV off.", "The magnetic order is undecided, since the lowest states are too close to rank with confidence. One of them has a net moment of 1.0 μB per formula unit, and the values are for another. Spins are parallel out to 6.77 Å, and opposed in all of the Ti1–Ti1 pairs at 6.95 Å and in all of the Ti2–Ti2 pairs at 6.95 Å. The spins form alternating (001) layers, 7.0 Å apart.", "This is the lowest state found from 15 collinear starts. The list's distances and energies, per Ti, are from rougher runs with fewer k-points, on the structure relaxed from parallel spins. With the full k-points, and relaxed only where that promised a gain, this state lies 0.9 meV per Ti below parallel spins. Relaxing this order promised next to no gain, so its structure is the one to which the parallel start relaxed. The list leaves out further states, from +18.7 up."]}}